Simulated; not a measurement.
{"formula": "La3ZnAlS7", "space_group": "P6_3", "property": "spin–orbit splittings at the band edges", "method": {"name": "r²SCAN with spin–orbit coupling", "program": "dft", "known_error": "In our tests on 11 semiconductors with no atom heavier than tellurium, r²SCAN's split-off energies were typically 5% under the measured ones (in Carrier and Wei, arXiv:cond-mat/0403409), while its gaps are usually too narrow, and its spin splittings have had only one test against measurement (Sakano et al., arXiv:1205.3005)."}, "notes": ["The bands, and so the gap, were made self-consistent with spin–orbit coupling, with no atom moved.", "Coordinates of k are in the reciprocal axes of the conventional cell.", "The remaining notes are on the crystal's structure and ground state.", "A crystal with this formula and space group has been made, but this one began from another, predicted structure, and needn't have the same arrangement of atoms.", "The gap in r²SCAN is typically 20 to 30% too narrow, by our tests."], "values": {"r²SCAN_gap_without_the_coupling_eV": 2.73, "r²SCAN_gap_with_the_coupling_eV": 2.68, "valence_top_at": "near k = (0, 0, 0.04)", "conduction_bottom_at": "K", "valence_spin_splitting_meV": 28, "valence_spin_splitting_coefficient_α_eV_Å": 0.33, "conduction_spin_splitting_meV": 0}, "structure": {"cell": {"a": 10.273, "c": 6.124}, "sites": [["La", "6c", 0.1381, 0.3753, 0], ["Zn", "2a", 0, 0, 0.0659], ["Al", "2b", "1/3", "2/3", 0.419], ["S", "2b", "1/3", "2/3", 0.7825], ["S", "6c", 0.0931, 0.2487, 0.5348], ["S", "6c", 0.1036, 0.5829, 0.2726]], "relaxed_in": "r²SCAN", "starting_structure": "a calculated one from the Alexandria database"}, "ground_state": {"method": "r²SCAN", "program": "dft", "energy_above_hull_meV_per_atom": 7, "magnetic_order": "none"}, "notes_on_the_results": {"notes": ["Without the coupling, neither edge is a threefold level that lies clear of the other bands, so no split-off energy is given.", "Spins at the valence edge: the band's two branches lie 28 meV apart. The edge lies 0.043 Å⁻¹ from Γ, where time reversal makes them meet, and 9.0 meV higher than the band there. Near Γ they part by 2αk, with a linear coefficient α of 0.33 eV Å along [0 0 1] and next to nothing across it. The spins keep mostly to one axis, along [0 0 1]. Their component along it makes up 100% of their squared length, with each direction of k weighted by its splitting squared. Rashba's pattern makes up 0% of the spins' squared length, with the same weights.", "Spins at the conduction edge: the band's two branches lie within 1 meV of each other. The edge is a valley away from the k-points at which time reversal makes them meet, so it has no linear coefficient."]}, "run_times": {"this_property": ["r²SCAN+SOC single point with band energies (24 atoms, 36 k-points, with a search for the band edges over many further k-points): 2.1 min on 16 vCPUs (AMD EPYC)."]}}